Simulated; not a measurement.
{"formula": "Ba4PtSeBr2", "space_group": "P2/m", "property": "Bader charges", "method": {"name": "r²SCAN+rVV10, with Bader's analysis of the density", "program": "our DFT code", "known_error": "In our tests on over 100 crystals, our DFT code's and VASP's mean charges of an element differed by 0.01 e in the median, and by about 0.3 e at most, in perchlorates, where our DFT code's match a calculation with all the electrons."}, "notes": ["Sites are numbered by element in the order of the structure's list, and are given only where an element's atoms differ by 0.05 e or more.", "A Bader charge is not an oxidation state: in a salt it's usually smaller, and in an alloy it also counts how the atoms share the space.", "Our own script averages the atoms' charges, and gives any maximum of the density on a bond between two like atoms of a non-metal or metalloid to those atoms.", "Electrons between the atoms, as in an electride, count as an atom's unless the density has a maximum there.", "The values leave out spin–orbit coupling."], "caution": "The crystal's structure or ground state is in some doubt; see the notes after the results.", "structure": {"cell": {"a": 8.208, "b": 4.531, "c": 8.269, "beta": 108.43}, "sites": [["Ba", "2m", 0.2501, 0, 0.7728], ["Ba", "2n", 0.2227, 0.5, 0.2134], ["Pt", "1a", 0, 0, 0], ["Se", "1e", 0.5, 0.5, 0], ["Br", "1f", 0, 0.5, 0.5], ["Br", "1g", 0.5, 0, 0.5]], "relaxed_in": "r²SCAN+rVV10", "starting_structure": "a calculated one from the Alexandria database"}, "values": {"mean_charges_e": {"Ba": 1.3, "Pt": -1.96, "Se": -1.47, "Br": -0.88}, "charges_of_unlike_sites_e": {"Ba1": 1.34, "Ba2": 1.26}, "mean_basin_volumes_Å3": {"Ba": 29.9, "Pt": 44.8, "Se": 42.2, "Br": 42.6}}, "ground_state": {"method": "r²SCAN+rVV10", "program": "our DFT code", "energy_above_hull_meV_per_atom": 37, "magnetic_order": "ferromagnetic", "kind_of_order_is_decided_in_this_method": false}, "notes_on_the_results": {"notes": ["The remaining notes are on the crystal's structure and ground state.", "The magnetic order is undecided, since a rougher run with opposed spins, which are slight within the atomic spheres, ended near or below parallel spins and wasn't followed up. DFT often gives a metal weak moments that the real one lacks, so this one's may not be real."]}, "run_times": {"this_property": ["Our DFT code, r²SCAN+rVV10 single point with Bader charges (8 atoms, 300 k-points, spin-polarised): 70 s on 16 vCPUs (Intel Xeon)."]}}